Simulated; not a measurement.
{"material": "Ir on CdZnTe₂(110)", "family": "semiconductors under one contact", "design": {"semiconductor": "CdZnTe2", "face": "(110)", "contact": "Ir"}, "name": "Ir on CdZnTe₂(110)", "semiconductor": "CdZnTe2", "semiconductor_face": "(110)", "contact": "Ir", "contact_structure": "fcc", "contact_space_group": "Fm-3m", "spin": "none, so any magnetic order is left out", "terminating_element": null, "segregated_element": null, "method": "Periodic cells of alternating semiconductor and contact, each with two interfaces and its own orientation of the contact, which takes the strain. The learned potential PET-MAD chose each cell's endings and arrangement. Our DFT code then relaxed all but the semiconductor's middle in r²SCAN (PAW, 480 eV). A barrier joins r²SCAN's Fermi level to the bulk's HSE06 band edges through the electrostatic potential in that middle, with spin–orbit coupling in the valence edge. It and the interface energy are means of the cell's two interfaces. The interface energy is against the bulk semiconductor and the strained contact, whose strain energy is the learned potential's, at the chemical potentials given, which are in the middle of any range that is left free, and against the pure element for any added atoms. That with no reservoir has each cell at the potentials that favour it least, of those that the two crystals allow with the difference between the two mixed elements held as given. A relaxation has settled once its forces are under 0.12 eV/Å and the next step promises under 0.03 eV, or once they are under 0.35 eV/Å and two steps have gained under 0.03 eV.", "check_against_measurements": {"summary": "The calculated electron barriers were compared with 84 published values, for cleanly laid metals and a few silicides on 16 semiconductors, and their difference between two semiconductors under one contact was 0.42 eV off (root mean square), or 0.38 eV without two partly finished cases. Diamond, SiC, GaN and ZnO were then set aside, as their barriers had been 0.6 to 1.2 eV off in separate checks of changing the contact, and on the other eleven it was 0.30 eV off, against 0.58 eV for predicting none, with barriers that were 0.16 eV too low on average, and nearly 0.4 eV on ZnS, ZnTe and CdTe. The difference between two contacts on one III–V crystal was worse than predicting none, and so was that between two nitrides or other such compounds on Si or Ge. On Ge, counting a later comparison, six of the seven contacts that were calculated under 0.35 eV measure 0.49 to 0.60. The ordered alloys, InAs, GaSb, AlSb, AlP, BP, BAs, BeTe, CdSe, the polar faces of CdS, compound contacts on any of these but Si and Ge, hole barriers, interface energies and the effect of changing the face are unchecked.", "properties": {"electron barrier": {"bar": "missed, with an error in a change of 0.42 eV, against a bar of 0.40 and 1.50 for predicting no change, once two partly finished cases are counted", "least_change_taken_as_resolved": "0.45 eV"}}, "failed": {"a barrier's change between two contacts on one III–V crystal": "an error in a change of 0.22 eV, against a bar of 0.40 and 0.17 for predicting no change", "a barrier's change between two nitrides or other such compounds on Si or Ge": "an error in a change of 0.36 eV, against a bar of 0.40 and 0.26 for predicting no change"}}, "notes": ["every interface is clean and at 0 K; the search lets the outer 3 to 4 Å of each crystal mix, which for a reactive metal can take up most or all of the contact, as that may be only 11 Å thick", "the search is short and can miss the lowest arrangement, and the barriers have no image lowering or band bending", "the k-mesh is shifted to leave out the zone's centre, so states at a band's very edge aren't sampled; a negative barrier means that the Fermi level lies in the band, and its size is rough", "VASP supplied the band edges' small steps from the k-mesh to the true extrema, and the spin–orbit shift", "the two mixed elements' chemical potentials differ as the energies of formation of CdTe and ZnTe do, or as nearly as the contact allows", "CdZnTe₂ is an ordered crystal, which stands for the alloy with equal parts", "a parent compound's calculated gap is 0.2 to 0.4 eV too narrow, so this crystal's is probably narrower than the real alloy's"], "electron_barrier_eV": 0.63, "hole_barrier_eV": 0.84, "hse06_band_gap_eV": 1.48, "interface_energy_J_per_m2": 1.43, "interface_energy_with_no_reservoir_J_per_m2": 1.51, "values_are": "means over the cells", "cells_without_a_result": 0, "barrier_standard_error_eV": 0.31, "barrier_standard_error_is": "from these cells' scatter", "chemical_potentials_against_the_elements_eV": {"Cd": -0.56, "Zn": -0.56, "Te": -0.56, "Ir": 0.0}, "cells": [{"contact_face": "(110)", "contact_strains_percent": [1.6, 0.6], "area_angstrom2": 85.5, "formula": "Cd21Ir78Te44Zn22", "electron_barrier_eV": 0.94, "hole_barrier_eV": 0.54, "interface_energy_J_per_m2": 1.49, "rough_electron_barriers_at_the_semiconductors_upper_and_lower_faces_from_the_field_in_its_middle_eV": [0.49, 1.39], "k_mesh": [4, 2, 1], "largest_force_eV_per_angstrom": 0.063, "relaxation_settled": true, "thickest_mixed_layer_angstrom": 0.2, "contact_atoms": 78, "contact_atoms_over_3.6_angstrom_from_the_semiconductors": 48, "structure_from_the_learned_potential": {"lattice_angstrom": [[4.468, 6.376, 0.0], [-8.936, 6.376, 0.0], [-3.657, 3.514, 45.284]], "species": ["Ir", "Ir", "Ir", "Ir", "Ir", "Ir", "Ir", "Ir", "Ir", "Ir", "Ir", "Ir", "Ir", "Ir", "Ir", "Ir", "Zn", "Ir", "Ir", "Ir", "Ir", "Ir", "Ir", "Ir", "Te", "Te", "Te", "Cd", "Cd", "Te", "Cd", "Te", "Te", "Zn", "Te", "Zn", "Te", "Cd", "Te", "Cd", "Te", "Cd", "Zn", "Te", "Zn", "Te", "Zn", "Te", "Te", "Cd", "Te", "Cd", "Te", "Cd", "Zn", "Te", "Zn", "Te", "Zn", "Te", "Te", "Cd", "Te", "Cd", "Te", "Cd", "Zn", "Te", "Zn", "Te", "Zn", "Te", "Te", "Cd", "Te", "Cd", "Te", "Cd", "Zn", "Te", "Zn", "Te", "Zn", "Te", "Te", "Cd", "Te", "Cd", "Te", "Cd", "Zn", "Te", "Te", "Zn", "Zn", "Te", "Cd", "Cd", "Cd", "Te", "Te", "Te", "Te", "Te", "Te", "Te", "Zn", "Zn", "Zn", "Ir", "Ir", "Ir", "Ir", "Ir", "Ir", "Ir", "Zn", "Ir", "Ir", "Ir", "Ir", "Ir", "Ir", "Ir", "Ir", "Ir", "Ir", "Ir", "Ir", "Ir", "Ir", "Ir", "Ir", "Ir", "Ir", "Ir", "Ir", "Ir", "Ir", "Ir", "Ir", "Ir", "Ir", "Ir", "Ir", "Ir", "Ir", "Ir", "Ir", "Ir", "Ir", "Ir", "Ir", "Ir", "Ir", "Ir", "Ir", "Ir", "Ir", "Ir", "Ir", "Ir", "Ir", "Ir", "Ir"], "cartesian_positions_angstrom": [[-1.401, 1.445, -19.216], [-5.869, 9.388, -19.209], [-8.098, 6.208, -19.189], [-3.62, 3.01, -19.194], [-5.84, 4.602, -19.2], [-3.635, 7.814, -19.17], [-1.368, 6.229, -19.152], [0.856, 4.615, -19.118], [-3.614, 5.424, -17.872], [3.072, 5.397, -17.903], [-3.627, 10.174, -17.885], [-5.887, 6.975, -17.829], [0.84, 2.186, -17.817], [-1.366, 3.809, -17.794], [-1.386, 8.593, -17.802], [0.831, 7.044, -17.785], [-5.847, 9.309, -16.588], [-1.391, 1.468, -16.543], [-3.626, 3.068, -16.535], [-8.175, 6.12, -16.483], [-5.849, 4.634, -16.514], [-3.635, 7.849, -16.485], [-1.4, 6.151, -16.468], [0.967, 4.576, -16.445], [2.906, 5.784, -15.013], [-3.333, 10.151, -15.013], [-3.998, 5.7, -15.008], [0.961, 2.112, -14.886], [-0.865, 8.301, -14.771], [-0.452, 4.98, -14.243], [-2.361, 2.707, -14.207], [-6.791, 7.774, -12.442], [-2.056, 7.995, -12.192], [-4.418, 6.798, -12.18], [2.349, 7.663, -11.923], [0.066, 6.443, -11.875], [-4.455, 5.077, -10.106], [-6.556, 9.509, -10.155], [-4.504, 11.388, -10.172], [-2.339, 3.245, -9.94], [0.024, 4.77, -9.895], [-2.286, 9.798, -9.918], [-4.476, 6.446, -7.798], [-2.203, 7.869, -7.835], [-8.934, 6.275, -7.894], [-6.732, 7.842, -7.841], [0.016, 6.385, -7.789], [2.238, 7.816, -7.764], [-4.468, 4.912, -5.585], [-2.234, 9.564, -5.585], [-4.468, 11.288, -5.585], [2.234, 3.188, -5.585], [0.0, 4.912, -5.585], [-2.234, 3.188, -5.585], [-4.468, 6.376, -3.351], [-2.234, 7.841, -3.351], [-8.936, 6.376, -3.351], [-6.702, 7.841, -3.351], [0.0, 6.376, -3.351], [2.234, 7.841, -3.351], [-4.468, 4.912, -1.117], [-2.234, 9.564, -1.117], [-4.468, 11.288, -1.117], [2.234, 3.188, -1.117], [0.0, 4.912, -1.117], [-2.234, 3.188, -1.117], [-4.468, 6.376, 1.117], [-2.234, 7.841, 1.117], [-8.936, 6.376, 1.117], [-6.702, 7.841, 1.117], [0.0, 6.376, 1.117], [2.234, 7.841, 1.117], [-4.468, 4.912, 3.351], [-2.234, 9.564, 3.351], [-4.468, 11.288, 3.351], [2.234, 3.188, 3.351], [0.0, 4.912, 3.351], [-2.234, 3.188, 3.351], [-4.468, 6.376, 5.585], [-2.234, 7.841, 5.585], [-8.936, 6.376, 5.585], [-6.702, 7.841, 5.585], [0.0, 6.376, 5.585], [2.234, 7.841, 5.585], [-4.479, 4.905, 7.848], [-2.225, 9.534, 7.826], [-4.445, 11.285, 7.772], [2.253, 3.211, 7.768], [0.016, 4.926, 7.841], [-2.227, 3.2, 7.805], [0.026, 0.034, 9.944], [-6.674, 7.853, 10.005], [-2.245, 7.76, 10.044], [0.037, 6.373, 10.088], [-4.493, 6.326, 10.117], [2.258, 7.882, 10.081], [2.296, 3.585, 11.781], [-2.204, 3.436, 12.097], [-2.272, 9.605, 12.101], [-4.366, 11.454, 12.166], [0.052, 5.088, 12.419], [-4.547, 4.958, 12.439], [-2.223, 7.878, 14.713], [-2.341, 2.929, 15.115], [-7.562, 6.847, 15.133], [-5.252, 9.682, 15.112], [-0.362, 6.299, 15.283], [-4.835, 4.918, 15.294], [1.637, 4.967, 15.443], [-0.632, 8.986, 16.574], [3.967, 5.675, 16.621], [-2.802, 5.848, 16.62], [1.658, 7.285, 16.656], [-0.583, 4.129, 16.671], [-5.113, 7.307, 16.654], [1.607, 2.575, 16.689], [-2.764, 10.499, 16.709], [-0.577, 1.712, 17.947], [-5.035, 4.961, 17.961], [-2.836, 3.362, 17.971], [-0.569, 6.534, 17.99], [-5.041, 9.703, 18.037], [-2.82, 8.116, 18.008], [-7.279, 6.535, 18.045], [1.665, 4.945, 18.031], [-0.591, 8.938, 19.289], [3.908, 5.725, 19.327], [1.642, 7.34, 19.332], [-2.794, 5.72, 19.331], [-2.808, 10.513, 19.339], [-0.58, 4.138, 19.345], [-5.04, 7.324, 19.344], [1.632, 2.558, 19.368], [-2.815, 8.135, 20.694], [-5.054, 4.934, 20.686], [-5.038, 9.722, 20.702], [-7.281, 6.529, 20.705], [1.652, 4.929, 20.708], [-0.577, 1.758, 20.667], [-0.596, 6.533, 20.701], [-2.821, 3.357, 20.672], [-5.047, 7.326, 22.041], [-2.813, 10.519, 22.077], [1.655, 2.547, 22.059], [3.88, 5.738, 22.046], [-0.585, 4.14, 22.057], [1.654, 7.335, 22.03], [-2.816, 5.734, 22.048], [-0.576, 8.923, 22.029], [-7.281, 6.533, 23.377], [-5.05, 9.713, 23.395], [-0.582, 1.746, 23.368], [1.66, 4.934, 23.4], [-2.814, 3.345, 23.396], [-0.584, 6.535, 23.367], [-5.044, 4.939, 23.37], [-2.822, 8.127, 23.386], [3.887, 5.748, 24.751], [1.652, 2.537, 24.753], [1.648, 7.333, 24.732], [-0.578, 4.146, 24.743], [-0.58, 8.918, 24.725], [-2.812, 5.744, 24.748], [-2.806, 10.513, 24.752], [-5.041, 7.331, 24.764]]}, "structure_relaxed_in_r2scan": {"lattice_angstrom": [[4.468, 6.376, 0.0], [-8.936, 6.376, 0.0], [-3.645, 3.509, 45.28]], "species": ["Ir", "Ir", "Ir", "Ir", "Ir", "Ir", "Ir", "Ir", "Ir", "Ir", "Ir", "Ir", "Ir", "Ir", "Ir", "Ir", "Zn", "Ir", "Ir", "Ir", "Ir", "Ir", "Ir", "Ir", "Te", "Te", "Te", "Cd", "Cd", "Te", "Cd", "Te", "Te", "Zn", "Te", "Zn", "Te", "Cd", "Te", "Cd", "Te", "Cd", "Zn", "Te", "Zn", "Te", "Zn", "Te", "Te", "Cd", "Te", "Cd", "Te", "Cd", "Zn", "Te", "Zn", "Te", "Zn", "Te", "Te", "Cd", "Te", "Cd", "Te", "Cd", "Zn", "Te", "Zn", "Te", "Zn", "Te", "Te", "Cd", "Te", "Cd", "Te", "Cd", "Zn", "Te", "Zn", "Te", "Zn", "Te", "Te", "Cd", "Te", "Cd", "Te", "Cd", "Zn", "Te", "Te", "Zn", "Zn", "Te", "Cd", "Cd", "Cd", "Te", "Te", "Te", "Te", "Te", "Te", "Te", "Zn", "Zn", "Zn", "Ir", "Ir", "Ir", "Ir", "Ir", "Ir", "Ir", "Zn", "Ir", "Ir", "Ir", "Ir", "Ir", "Ir", "Ir", "Ir", "Ir", "Ir", "Ir", "Ir", "Ir", "Ir", "Ir", "Ir", "Ir", "Ir", "Ir", "Ir", "Ir", "Ir", "Ir", "Ir", "Ir", "Ir", "Ir", "Ir", "Ir", "Ir", "Ir", "Ir", "Ir", "Ir", "Ir", "Ir", "Ir", "Ir", "Ir", "Ir", "Ir", "Ir", "Ir", "Ir", "Ir", "Ir", "Ir", "Ir"], "cartesian_positions_angstrom": [[-1.414, 1.444, -19.225], [-5.879, 9.39, -19.241], [-8.106, 6.208, -19.199], [-3.626, 3.02, -19.226], [-5.848, 4.603, -19.22], [-3.642, 7.814, -19.194], [-1.381, 6.235, -19.173], [0.845, 4.613, -19.15], [-3.616, 5.433, -17.89], [3.058, 5.422, -17.919], [-3.627, 10.178, -17.901], [-5.894, 6.982, -17.854], [0.819, 2.198, -17.848], [-1.372, 3.821, -17.83], [-1.39, 8.609, -17.832], [0.823, 7.048, -17.81], [-5.867, 9.302, -16.637], [-1.406, 1.493, -16.56], [-3.624, 3.082, -16.552], [-8.181, 6.113, -16.478], [-5.865, 4.637, -16.543], [-3.63, 7.853, -16.521], [-1.375, 6.144, -16.482], [0.927, 4.602, -16.476], [2.891, 5.801, -15.075], [-3.324, 10.123, -15.05], [-3.968, 5.652, -15.086], [0.999, 2.101, -14.933], [-0.867, 8.281, -14.81], [-0.455, 5.016, -14.248], [-2.331, 2.727, -14.201], [-6.793, 7.733, -12.452], [-2.05, 8.019, -12.202], [-4.401, 6.853, -12.088], [2.36, 7.667, -11.919], [0.07, 6.474, -11.846], [-4.448, 5.071, -10.083], [-6.557, 9.493, -10.177], [-4.504, 11.37, -10.166], [-2.327, 3.243, -9.94], [0.033, 4.768, -9.898], [-2.282, 9.796, -9.901], [-4.479, 6.457, -7.786], [-2.198, 7.868, -7.831], [-8.939, 6.272, -7.895], [-6.734, 7.845, -7.846], [0.024, 6.385, -7.791], [2.241, 7.823, -7.763], [-4.468, 4.912, -5.585], [-2.234, 9.564, -5.585], [-4.468, 11.288, -5.585], [2.234, 3.188, -5.585], [0.0, 4.912, -5.585], [-2.234, 3.188, -5.585], [-4.468, 6.376, -3.351], [-2.234, 7.841, -3.351], [-8.936, 6.376, -3.351], [-6.702, 7.841, -3.351], [0.0, 6.376, -3.351], [2.234, 7.841, -3.351], [-4.468, 4.912, -1.117], [-2.234, 9.564, -1.117], [-4.468, 11.288, -1.117], [2.234, 3.188, -1.117], [0.0, 4.912, -1.117], [-2.234, 3.188, -1.117], [-4.468, 6.376, 1.117], [-2.234, 7.841, 1.117], [-8.936, 6.376, 1.117], [-6.702, 7.841, 1.117], [0.0, 6.376, 1.117], [2.234, 7.841, 1.117], [-4.468, 4.912, 3.351], [-2.234, 9.564, 3.351], [-4.468, 11.288, 3.351], [2.234, 3.188, 3.351], [0.0, 4.912, 3.351], [-2.234, 3.188, 3.351], [-4.468, 6.376, 5.585], [-2.234, 7.841, 5.585], [-8.936, 6.376, 5.585], [-6.702, 7.841, 5.585], [0.0, 6.376, 5.585], [2.234, 7.841, 5.585], [-4.484, 4.892, 7.845], [-2.241, 9.528, 7.831], [-4.462, 11.28, 7.776], [2.233, 3.201, 7.775], [0.003, 4.921, 7.836], [-2.234, 3.18, 7.82], [-0.018, -0.002, 9.963], [-6.708, 7.815, 9.999], [-2.255, 7.745, 10.052], [0.032, 6.346, 10.093], [-4.51, 6.318, 10.099], [2.228, 7.884, 10.114], [2.252, 3.535, 11.769], [-2.267, 3.462, 12.125], [-2.312, 9.652, 12.049], [-4.444, 11.434, 12.192], [0.029, 5.043, 12.401], [-4.598, 4.984, 12.445], [-2.199, 7.845, 14.699], [-2.422, 3.016, 15.191], [-7.55, 6.872, 15.172], [-5.207, 9.665, 15.221], [-0.335, 6.293, 15.287], [-4.829, 4.947, 15.311], [1.663, 4.989, 15.436], [-0.643, 8.988, 16.579], [3.981, 5.684, 16.631], [-2.778, 5.849, 16.594], [1.67, 7.292, 16.663], [-0.57, 4.13, 16.686], [-5.105, 7.293, 16.642], [1.609, 2.598, 16.688], [-2.745, 10.502, 16.775], [-0.572, 1.718, 17.966], [-5.021, 4.964, 17.985], [-2.826, 3.351, 17.985], [-0.566, 6.545, 17.999], [-5.042, 9.7, 18.032], [-2.807, 8.086, 18.021], [-7.274, 6.549, 18.057], [1.676, 4.956, 18.022], [-0.585, 8.938, 19.294], [3.909, 5.728, 19.335], [1.648, 7.348, 19.336], [-2.783, 5.731, 19.317], [-2.809, 10.519, 19.372], [-0.574, 4.137, 19.351], [-5.039, 7.323, 19.334], [1.646, 2.565, 19.373], [-2.808, 8.135, 20.689], [-5.048, 4.933, 20.692], [-5.032, 9.723, 20.704], [-7.272, 6.528, 20.706], [1.666, 4.935, 20.693], [-0.563, 1.752, 20.669], [-0.582, 6.531, 20.698], [-2.809, 3.36, 20.675], [-5.036, 7.332, 22.04], [-2.813, 10.517, 22.073], [1.664, 2.544, 22.054], [3.889, 5.741, 22.048], [-0.582, 4.143, 22.053], [1.665, 7.336, 22.038], [-2.805, 5.736, 22.037], [-0.567, 8.923, 22.028], [-7.268, 6.538, 23.362], [-5.047, 9.721, 23.378], [-0.574, 1.751, 23.357], [1.667, 4.941, 23.368], [-2.811, 3.344, 23.383], [-0.577, 6.536, 23.351], [-5.035, 4.95, 23.362], [-2.814, 8.126, 23.366], [3.895, 5.737, 24.741], [1.654, 2.547, 24.742], [1.655, 7.33, 24.716], [-0.575, 4.145, 24.727], [-0.578, 8.914, 24.709], [-2.804, 5.735, 24.723], [-2.8, 10.513, 24.743], [-5.03, 7.328, 24.742]]}}, {"contact_face": "(100)", "contact_strains_percent": [1.3, -4.9], "area_angstrom2": 85.5, "formula": "Cd19Ir79Te39Zn22", "electron_barrier_eV": 0.33, "hole_barrier_eV": 1.15, "interface_energy_J_per_m2": 1.37, "rough_electron_barriers_at_the_semiconductors_upper_and_lower_faces_from_the_field_in_its_middle_eV": [0.2, 0.45], "k_mesh": [4, 2, 1], "largest_force_eV_per_angstrom": 0.11, "relaxation_settled": true, "thickest_mixed_layer_angstrom": 0.1, "contact_atoms": 79, "contact_atoms_over_3.6_angstrom_from_the_semiconductors": 46, "structure_from_the_learned_potential": {"lattice_angstrom": [[4.468, 6.376, 0.0], [-8.936, 6.376, 0.0], [-1.082, 5.536, 42.587]], "species": ["Ir", "Ir", "Ir", "Ir", "Ir", "Ir", "Ir", "Ir", "Ir", "Ir", "Ir", "Ir", "Ir", "Ir", "Ir", "Ir", "Ir", "Ir", "Ir", "Ir", "Ir", "Ir", "Zn", "Te", "Zn", "Zn", "Te", "Te", "Te", "Te", "Cd", "Te", "Cd", "Cd", "Zn", "Te", "Zn", "Te", "Zn", "Te", "Te", "Cd", "Te", "Cd", "Te", "Cd", "Zn", "Te", "Zn", "Te", "Zn", "Te", "Te", "Cd", "Te", "Cd", "Te", "Cd", "Zn", "Te", "Zn", "Te", "Zn", "Te", "Te", "Cd", "Te", "Cd", "Te", "Cd", "Zn", "Te", "Zn", "Te", "Zn", "Te", "Te", "Cd", "Te", "Cd", "Te", "Cd", "Zn", "Te", "Zn", "Zn", "Te", "Te", "Cd", "Te", "Cd", "Te", "Te", "Cd", "Cd", "Te", "Zn", "Te", "Zn", "Te", "Zn", "Ir", "Ir", "Ir", "Ir", "Ir", "Ir", "Ir", "Ir", "Zn", "Ir", "Ir", "Ir", "Ir", "Ir", "Ir", "Ir", "Ir", "Ir", "Ir", "Ir", "Ir", "Ir", "Ir", "Ir", "Ir", "Ir", "Ir", "Ir", "Ir", "Ir", "Ir", "Ir", "Ir", "Ir", "Ir", "Ir", "Ir", "Ir", "Ir", "Ir", "Ir", "Ir", "Ir", "Ir", "Ir", "Ir", "Ir", "Ir", "Ir", "Ir", "Ir", "Ir", "Ir", "Ir", "Ir", "Ir", "Ir", "Ir"], "cartesian_positions_angstrom": [[-7.88, 6.908, -16.374], [-5.645, 10.081, -16.363], [0.716, 3.159, -16.226], [-5.307, 7.456, -16.216], [-2.296, 5.307, -16.137], [2.96, 6.333, -16.168], [-2.693, 8.003, -16.146], [-1.891, 2.609, -16.144], [-3.084, 10.661, -16.157], [-0.061, 8.492, -16.119], [0.343, 5.807, -16.13], [-4.944, 4.809, -16.119], [1.961, 4.583, -14.326], [-6.564, 6.056, -14.31], [-4.41, 9.121, -14.299], [-0.726, 4.208, -14.268], [-3.863, 6.406, -14.273], [-3.445, 3.719, -14.245], [-0.139, 1.488, -14.296], [-1.145, 6.894, -14.236], [1.517, 7.307, -14.226], [-1.647, 9.673, -14.221], [-4.531, 11.677, -13.89], [-6.752, 8.527, -13.05], [-5.031, 4.929, -12.524], [0.419, 5.743, -12.499], [-1.839, 2.52, -12.496], [-2.731, 8.035, -12.451], [-4.498, 11.461, -10.249], [0.112, 5.014, -9.986], [-6.589, 9.603, -10.113], [-4.542, 4.874, -9.944], [-2.431, 9.694, -9.791], [-2.179, 3.422, -9.712], [-4.546, 6.423, -7.757], [-2.262, 7.79, -7.79], [-8.911, 6.26, -7.893], [-6.743, 7.87, -7.89], [0.043, 6.435, -7.75], [2.293, 7.822, -7.787], [-4.468, 4.912, -5.585], [-2.234, 9.564, -5.585], [-4.468, 11.288, -5.585], [2.234, 3.188, -5.585], [0.0, 4.912, -5.585], [-2.234, 3.188, -5.585], [-4.468, 6.376, -3.351], [-2.234, 7.841, -3.351], [-8.936, 6.376, -3.351], [-6.702, 7.841, -3.351], [0.0, 6.376, -3.351], [2.234, 7.841, -3.351], [-4.468, 4.912, -1.117], [-2.234, 9.564, -1.117], [-4.468, 11.288, -1.117], [2.234, 3.188, -1.117], [0.0, 4.912, -1.117], [-2.234, 3.188, -1.117], [-4.468, 6.376, 1.117], [-2.234, 7.841, 1.117], [-8.936, 6.376, 1.117], [-6.702, 7.841, 1.117], [0.0, 6.376, 1.117], [2.234, 7.841, 1.117], [-4.468, 4.912, 3.351], [-2.234, 9.564, 3.351], [-4.468, 11.288, 3.351], [2.234, 3.188, 3.351], [0.0, 4.912, 3.351], [-2.234, 3.188, 3.351], [-4.468, 6.376, 5.585], [-2.234, 7.841, 5.585], [-8.936, 6.376, 5.585], [-6.702, 7.841, 5.585], [0.0, 6.376, 5.585], [2.234, 7.841, 5.585], [-4.483, 4.884, 7.77], [-2.251, 9.564, 7.785], [-4.47, 11.288, 7.846], [2.248, 3.152, 7.844], [0.032, 4.9, 7.814], [-2.209, 3.194, 7.791], [-4.565, 6.432, 9.899], [-2.254, 7.734, 9.948], [0.05, 6.384, 10.002], [-8.883, 6.36, 10.074], [2.292, 7.827, 10.04], [-6.739, 7.912, 10.202], [-2.115, 3.419, 11.982], [-4.539, 4.812, 11.989], [-2.326, 9.484, 12.058], [-4.514, 11.233, 12.34], [0.092, 5.093, 12.332], [2.165, 3.128, 12.583], [-5.188, 5.163, 14.637], [-2.95, 8.187, 14.702], [-3.517, 11.163, 14.801], [-2.194, 2.755, 14.854], [0.087, 5.951, 14.859], [-7.051, 8.745, 15.444], [-4.956, 11.975, 16.58], [-6.89, 6.258, 16.608], [-4.695, 9.375, 16.613], [1.172, 7.536, 16.599], [-1.972, 9.864, 16.602], [-1.47, 7.119, 16.616], [-1.09, 4.451, 16.654], [-0.511, 1.767, 16.674], [-3.774, 3.918, 16.652], [-4.205, 6.623, 16.671], [1.57, 4.822, 16.701], [-5.288, 5.001, 18.502], [-0.012, 6.034, 18.51], [-3.04, 8.207, 18.502], [-2.641, 5.523, 18.513], [-0.396, 8.699, 18.522], [-2.225, 2.835, 18.536], [-3.4, 10.866, 18.576], [2.596, 6.567, 18.58], [0.38, 3.381, 18.595], [-5.642, 7.667, 18.619], [-5.975, 10.281, 18.698], [-8.207, 7.129, 18.714], [-3.749, 3.941, 20.448], [-1.518, 7.116, 20.448], [-4.118, 6.598, 20.483], [-6.707, 6.039, 20.549], [-1.879, 9.775, 20.521], [-4.468, 9.241, 20.536], [-7.1, 8.715, 20.567], [-0.794, 1.811, 20.541], [-4.858, 11.9, 20.54], [1.459, 5.015, 20.54], [-1.141, 4.457, 20.512], [1.082, 7.663, 20.5], [-5.241, 4.997, 22.478], [-3.001, 8.197, 22.472], [-5.602, 7.651, 22.547], [-8.207, 7.11, 22.483], [-3.371, 10.843, 22.539], [-5.961, 10.301, 22.49], [0.354, 3.404, 22.466], [-2.266, 2.884, 22.483], [2.58, 6.592, 22.482], [-0.042, 6.07, 22.472], [-2.644, 5.54, 22.426], [-0.398, 8.724, 22.431], [-6.721, 6.055, 24.516], [-4.499, 9.253, 24.521], [-7.1, 8.713, 24.485], [-0.745, 1.796, 24.422], [-4.855, 11.909, 24.469], [1.486, 4.978, 24.404], [-1.146, 4.469, 24.409], [-3.773, 3.958, 24.406], [1.089, 7.66, 24.402], [-1.54, 7.139, 24.413], [-4.118, 6.597, 24.466], [-1.895, 9.774, 24.453]]}, "structure_relaxed_in_r2scan": {"lattice_angstrom": [[4.468, 6.376, 0.0], [-8.936, 6.376, 0.0], [-1.081, 5.524, 42.554]], "species": ["Ir", "Ir", "Ir", "Ir", "Ir", "Ir", "Ir", "Ir", "Ir", "Ir", "Ir", "Ir", "Ir", "Ir", "Ir", "Ir", "Ir", "Ir", "Ir", "Ir", "Ir", "Ir", "Zn", "Te", "Zn", "Zn", "Te", "Te", "Te", "Te", "Cd", "Te", "Cd", "Cd", "Zn", "Te", "Zn", "Te", "Zn", "Te", "Te", "Cd", "Te", "Cd", "Te", "Cd", "Zn", "Te", "Zn", "Te", "Zn", "Te", "Te", "Cd", "Te", "Cd", "Te", "Cd", "Zn", "Te", "Zn", "Te", "Zn", "Te", "Te", "Cd", "Te", "Cd", "Te", "Cd", "Zn", "Te", "Zn", "Te", "Zn", "Te", "Te", "Cd", "Te", "Cd", "Te", "Cd", "Zn", "Te", "Zn", "Zn", "Te", "Te", "Cd", "Te", "Cd", "Te", "Te", "Cd", "Cd", "Te", "Zn", "Te", "Zn", "Te", "Zn", "Ir", "Ir", "Ir", "Ir", "Ir", "Ir", "Ir", "Ir", "Zn", "Ir", "Ir", "Ir", "Ir", "Ir", "Ir", "Ir", "Ir", "Ir", "Ir", "Ir", "Ir", "Ir", "Ir", "Ir", "Ir", "Ir", "Ir", "Ir", "Ir", "Ir", "Ir", "Ir", "Ir", "Ir", "Ir", "Ir", "Ir", "Ir", "Ir", "Ir", "Ir", "Ir", "Ir", "Ir", "Ir", "Ir", "Ir", "Ir", "Ir", "Ir", "Ir", "Ir", "Ir", "Ir", "Ir", "Ir", "Ir", "Ir"], "cartesian_positions_angstrom": [[-7.879, 6.921, -16.35], [-5.644, 10.085, -16.349], [0.707, 3.168, -16.216], [-5.302, 7.466, -16.202], [-2.292, 5.313, -16.118], [2.953, 6.339, -16.17], [-2.701, 8.009, -16.13], [-1.885, 2.618, -16.127], [-3.082, 10.667, -16.141], [-0.061, 8.497, -16.107], [0.343, 5.815, -16.102], [-4.938, 4.814, -16.105], [1.964, 4.58, -14.299], [-6.56, 6.055, -14.286], [-4.413, 9.13, -14.277], [-0.731, 4.21, -14.268], [-3.858, 6.414, -14.28], [-3.431, 3.719, -14.253], [-0.151, 1.494, -14.274], [-1.16, 6.901, -14.237], [1.508, 7.324, -14.231], [-1.628, 9.663, -14.229], [-4.531, 11.69, -13.789], [-6.748, 8.536, -13.025], [-5.012, 4.925, -12.536], [0.417, 5.741, -12.513], [-1.845, 2.538, -12.496], [-2.741, 8.06, -12.451], [-4.499, 11.445, -10.264], [0.126, 5.011, -9.983], [-6.597, 9.565, -10.202], [-4.544, 4.858, -9.941], [-2.432, 9.698, -9.786], [-2.166, 3.437, -9.719], [-4.561, 6.426, -7.776], [-2.263, 7.783, -7.785], [-8.905, 6.244, -7.92], [-6.748, 7.883, -7.894], [0.052, 6.435, -7.772], [2.303, 7.827, -7.786], [-4.468, 4.912, -5.585], [-2.234, 9.564, -5.585], [-4.468, 11.288, -5.585], [2.234, 3.188, -5.585], [0.0, 4.912, -5.585], [-2.234, 3.188, -5.585], [-4.468, 6.376, -3.351], [-2.234, 7.841, -3.351], [-8.936, 6.376, -3.351], [-6.702, 7.841, -3.351], [0.0, 6.376, -3.351], [2.234, 7.841, -3.351], [-4.468, 4.912, -1.117], [-2.234, 9.564, -1.117], [-4.468, 11.288, -1.117], [2.234, 3.188, -1.117], [0.0, 4.912, -1.117], [-2.234, 3.188, -1.117], [-4.468, 6.376, 1.117], [-2.234, 7.841, 1.117], [-8.936, 6.376, 1.117], [-6.702, 7.841, 1.117], [0.0, 6.376, 1.117], [2.234, 7.841, 1.117], [-4.468, 4.912, 3.351], [-2.234, 9.564, 3.351], [-4.468, 11.288, 3.351], [2.234, 3.188, 3.351], [0.0, 4.912, 3.351], [-2.234, 3.188, 3.351], [-4.468, 6.376, 5.585], [-2.234, 7.841, 5.585], [-8.936, 6.376, 5.585], [-6.702, 7.841, 5.585], [0.0, 6.376, 5.585], [2.234, 7.841, 5.585], [-4.487, 4.886, 7.763], [-2.259, 9.561, 7.81], [-4.475, 11.29, 7.837], [2.237, 3.151, 7.869], [0.025, 4.911, 7.809], [-2.214, 3.193, 7.817], [-4.584, 6.421, 9.917], [-2.266, 7.729, 9.956], [0.052, 6.392, 10.017], [-8.879, 6.347, 10.088], [2.297, 7.838, 10.053], [-6.744, 7.918, 10.207], [-2.126, 3.427, 12.023], [-4.566, 4.784, 11.979], [-2.376, 9.483, 12.084], [-4.538, 11.257, 12.344], [0.069, 5.113, 12.322], [2.136, 3.147, 12.624], [-5.205, 5.159, 14.652], [-2.958, 8.221, 14.729], [-3.519, 11.17, 14.827], [-2.182, 2.761, 14.876], [0.096, 5.935, 14.887], [-7.04, 8.746, 15.418], [-4.965, 12.002, 16.563], [-6.882, 6.272, 16.599], [-4.688, 9.415, 16.569], [1.166, 7.548, 16.617], [-1.949, 9.855, 16.619], [-1.483, 7.116, 16.605], [-1.088, 4.455, 16.674], [-0.479, 1.781, 16.647], [-3.76, 3.931, 16.652], [-4.203, 6.618, 16.688], [1.585, 4.789, 16.683], [-5.287, 4.995, 18.513], [-0.012, 6.037, 18.506], [-3.031, 8.22, 18.496], [-2.628, 5.506, 18.541], [-0.388, 8.707, 18.506], [-2.214, 2.832, 18.526], [-3.407, 10.869, 18.577], [2.608, 6.556, 18.572], [0.379, 3.383, 18.596], [-5.629, 7.658, 18.646], [-5.974, 10.276, 18.707], [-8.208, 7.135, 18.718], [-3.745, 3.929, 20.461], [-1.516, 7.109, 20.472], [-4.116, 6.605, 20.505], [-6.704, 6.042, 20.526], [-1.894, 9.774, 20.508], [-4.469, 9.229, 20.52], [-7.093, 8.711, 20.559], [-0.794, 1.81, 20.558], [-4.853, 11.89, 20.546], [1.457, 5.015, 20.54], [-1.142, 4.45, 20.486], [1.085, 7.65, 20.452], [-5.241, 4.981, 22.459], [-2.995, 8.192, 22.46], [-5.6, 7.646, 22.549], [-8.201, 7.097, 22.458], [-3.367, 10.839, 22.527], [-5.964, 10.299, 22.459], [0.357, 3.394, 22.462], [-2.266, 2.888, 22.492], [2.582, 6.589, 22.466], [-0.035, 6.053, 22.487], [-2.639, 5.532, 22.426], [-0.395, 8.716, 22.412], [-6.725, 6.057, 24.476], [-4.495, 9.245, 24.474], [-7.103, 8.714, 24.502], [-0.748, 1.789, 24.394], [-4.853, 11.906, 24.481], [1.486, 4.978, 24.396], [-1.139, 4.46, 24.395], [-3.768, 3.954, 24.404], [1.086, 7.657, 24.384], [-1.536, 7.126, 24.394], [-4.112, 6.583, 24.476], [-1.89, 9.759, 24.441]]}}], "notes_on_the_results": {"notes": ["the search could add or remove atoms at the chemical potentials given, as if from a reservoir, and the interface energy includes what that gained; had the two crystals been their only source, with pure elements left over or the alloy's proportions shifted, the same cells would give 1.51 J/m², or less if those elements reacted in turn"]}, "run_times": ["structure search with the learned potential PET-MAD, 8 runs (101 to 165 atoms): 481 to 1,065 s each on 16 vCPUs (AMD EPYC, Intel Xeon).", "r²SCAN relaxation in our DFT code, 2 runs (159 to 165 atoms): 549 to 567 s each on 16 vCPUs (Intel Xeon).", "r²SCAN single point in our DFT code (165 atoms): 438 s on 60 vCPUs (AMD EPYC).", "r²SCAN single point in our DFT code (159 atoms): 179 s on 60 vCPUs (AMD EPYC)."]}